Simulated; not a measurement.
{"material": "amorphous La₀.₈Be₀.₂O₁.₀₂N₀.₂₅ on monolayer WS₂", "family": "amorphous insulators on monolayer channels", "design": {"channel": "WS2", "host": "La", "guest": "Be", "share": 0.2, "nitrogen": 0.2}, "what": "one periodic stack of amorphous La₀.₈Be₀.₂O₁.₀₂N₀.₂₅ and monolayer WS₂, with two interfaces", "formula": "Be10La39W12H8N13O53S24", "method": "A stack is periodic, with one perfect trigonal prismatic sheet of 12 formula units between the two faces of a film of the insulator. The film was melted and quenched alone by the learned potential PET-MAD, with every mass set to 25 u, and four hydrogens on each face, which extra anions balance (two H₂O in an oxide). Restraints kept it within 21 Å, the anions apart, and each hydrogen on an anion near its face. That potential, with D3's dispersion, laid the sheet on the film and set the stack's height. Then r²SCAN+rVV10 relaxed its atoms for up to about eight steps at Γ, and r²SCAN at one other k-point lined up the sheet and the film's middle by the potentials at their atoms. The insulator's edges are medians over 6 cells of the glass alone, which PET-MAD quenched and r²SCAN relaxed. They are from PBE0 with 1/ε∞ of exact exchange, in one snapshot of PET-MAD's zero-point and 300 K vibrations. The sheet is cut from the 2H crystal, as r²SCAN+rVV10 relaxes that. Its edges are the free sheet's in HSE06, each moved as spin–orbit coupling moves r²SCAN's. The code is our DFT code, but for the crystal, the spin–orbit shifts and the glass's ε∞, which are VASP's.", "check_against_measurements": {"summary": "This method failed its check, against 20 barriers for holes by photoemission on MoS₂ and WS₂ of one or more layers. A change of insulator was 1.31 eV off (root mean square), where 0.5 was allowed and predicting no change gives 1.28. The values were 1.0 eV off, and the worst, one each of TiO₂ and ZnO, 2.5 eV. Three changes of channel on silica were 0.95 eV off, against 0.57. Six conduction edges by internal photoemission were from 0.4 eV too low to 1.4 eV too high. These figures are from before hydrogen was tethered to the anions in the melt. The channel's gap, which the barrier for electrons subtracts, is unchecked, as are the density, the permittivity and the bonds.", "properties": {}}, "caveats": ["The barriers rest on the dipoles of the film's faces, which the potential and the assumed amount of hydrogen set, and the standard errors leave that out. The potential feels no long-range field, and nothing keeps a film unpolarised. So a stack's barriers are for the film's middle, between faces whose own can differ by 2 eV. An insulator that is grown on a sheet may meet it quite differently, and its screening of the sheet's gap isn't included.", "A stack has a gap if r²SCAN gives it over 0.3 eV at its one k-point. The others are averaged in, and the mean is unsound if they are the majority.", "By our own rule, a cell is partly crystallised if its cations' strongest Bragg peak is over half a perfect crystal's. Glassy ones have 0.15 to 0.4 of it, and some lie between.", "The hybrid's gaps of these glasses can miss those of real films by about 2 eV either way. Silica's is 9.9 eV against a measured 8.9 (Afanas'ev and Stesmans, 2000).", "The quick quench leaves defects in some films, such as molecules of water, or silicon with under four anions."], "this_stack": {"electron_barrier_ev": null, "hole_barrier_ev": null, "r2scan_gap_at_one_k_point_ev": 0.181}, "mean_of_all_stacks": {"electron_barrier_ev": null, "hole_barrier_ev": null, "percent_with_a_gap": 6.25}, "partly_crystallised": false, "strongest_bragg_peak_of_the_cations": 0.238, "closest_pair_across_without_hydrogen": {"atoms": "S–Be", "angstrom": 2.76}, "hydrogens_on_no_anion": 0, "oxygens_with_two_or_more_hydrogens": 0, "quench_ps": 15.6, "structure_from_learned_potential": {"lattice_angstrom": [[10.97, 0.0, 0.0], [-5.485, 9.5, 0.0], [0.0, 0.0, 25.483]], "sites_fractional": [["W", 0.1924, 0.6402, 0.0532], ["S", 0.8595, 0.3089, 0.9897], ["S", 0.8582, 0.3078, 0.1135], ["W", 0.3595, 0.9744, 0.0524], ["S", 0.0285, 0.643, 0.9912], ["S", 0.0252, 0.6419, 0.114], ["W", 0.1932, 0.1425, 0.0519], ["S", 0.8583, 0.8064, 0.9901], ["S", 0.8599, 0.8093, 0.1133], ["W", 0.3593, 0.4746, 0.053], ["S", 0.0266, 0.1421, 0.9901], ["S", 0.0253, 0.1409, 0.1132], ["W", 0.5275, 0.8075, 0.0528], ["S", 0.1934, 0.4754, 0.9912], ["S", 0.1913, 0.4733, 0.1147], ["W", 0.5253, 0.3076, 0.0516], ["S", 0.1936, 0.9755, 0.9915], ["S", 0.1931, 0.9749, 0.113], ["W", 0.6927, 0.6419, 0.0522], ["S", 0.3602, 0.3098, 0.9905], ["S", 0.3604, 0.3087, 0.1131], ["W", 0.8596, 0.9746, 0.051], ["S", 0.5249, 0.6398, 0.9917], ["S", 0.5268, 0.6414, 0.1146], ["W", 0.693, 0.1417, 0.0512], ["S", 0.3601, 0.805, 0.9927], ["S", 0.3594, 0.8078, 0.1137], ["W", 0.8603, 0.4747, 0.0519], ["S", 0.5247, 0.1406, 0.9903], ["S", 0.5264, 0.1412, 0.1125], ["W", 0.0259, 0.8086, 0.0521], ["S", 0.6927, 0.4754, 0.9908], ["S", 0.693, 0.4741, 0.1123], ["W", 0.0253, 0.308, 0.0521], ["S", 0.6912, 0.9735, 0.9895], ["S", 0.6959, 0.9765, 0.1122], ["O", 0.3539, 0.6622, 0.2575], ["Be", 0.0613, 0.9136, 0.8035], ["La", 0.6341, 0.1351, 0.5617], ["La", 0.9725, 0.4961, 0.5108], ["O", 0.8918, 0.3031, 0.4461], ["O", 0.0736, 0.3745, 0.6756], ["O", 0.2625, 0.9609, 0.6807], ["La", 0.9634, 0.1592, 0.6086], ["N", 0.6206, 0.3738, 0.3878], ["La", 0.8686, 0.4014, 0.662], ["N", 0.5777, 0.644, 0.6743], ["Be", 0.1793, 0.5234, 0.6538], ["N", 0.9221, 0.7696, 0.7738], ["La", 0.7147, 0.2264, 0.2559], ["O", 0.5961, 0.1527, 0.8531], ["O", 0.083, 0.3515, 0.5446], ["O", 0.2586, 0.8228, 0.2528], ["Be", 0.3928, 0.8103, 0.2371], ["La", 0.323, 0.8997, 0.4799], ["O", 0.8553, 0.5729, 0.4548], ["O", 0.5469, 0.0875, 0.3145], ["O", 0.3762, 0.4801, 0.754], ["O", 0.0977, 0.611, 0.3396], ["Be", 0.9238, 0.6369, 0.7459], ["O", 0.207, 0.903, 0.8019], ["La", 0.4859, 0.656, 0.4674], ["O", 0.2583, 0.2708, 0.8684], ["O", 0.7092, 0.3028, 0.7422], ["La", 0.9057, 0.7904, 0.5047], ["O", 0.6469, 0.9473, 0.4108], ["O", 0.0753, 0.0658, 0.4817], ["N", 0.822, 0.5726, 0.6922], ["La", 0.5233, 0.122, 0.6968], ["O", 0.5922, 0.494, 0.8278], ["O", 0.103, 0.0748, 0.7863], ["O", 0.9345, 0.2483, 0.7865], ["O", 0.4085, 0.9141, 0.5754], ["La", 0.7797, 0.7367, 0.8507], ["O", 0.2904, 0.9368, 0.3884], ["La", 0.2812, 0.7985, 0.7403], ["O", 0.565, 0.7242, 0.8769], ["La", 0.8645, 0.0737, 0.4581], ["O", 0.4068, 0.419, 0.4478], ["O", 0.4094, 0.447, 0.2546], ["La", 0.6682, 0.558, 0.231], ["O", 0.4808, 0.6527, 0.3713], ["O", 0.7133, 0.8134, 0.2347], ["O", 0.9253, 0.7941, 0.6009], ["O", 0.3326, 0.917, 0.891], ["Be", 0.6893, 0.9467, 0.2309], ["N", 0.7357, 0.1479, 0.6515], ["La", 0.6456, 0.5174, 0.6019], ["O", 0.5275, 0.9503, 0.7545], ["Be", 0.3792, 0.3041, 0.2299], ["La", 0.5412, 0.9083, 0.8486], ["O", 0.8484, 0.5139, 0.2533], ["La", 0.1147, 0.7127, 0.86], ["O", 0.968, 0.923, 0.3132], ["Be", 0.3744, 0.2566, 0.6088], ["O", 0.9545, 0.044, 0.6849], ["O", 0.4118, 0.2027, 0.7595], ["La", 0.1432, 0.4499, 0.7655], ["O", 0.0071, 0.1628, 0.376], ["La", 0.8384, 0.5496, 0.3586], ["La", 0.0895, 0.5885, 0.2498], ["O", 0.2649, 0.1824, 0.334], ["La", 0.8347, 0.7901, 0.6859], ["N", 0.1063, 0.7719, 0.5188], ["La", 0.7883, 0.061, 0.7388], ["O", 0.0552, 0.4126, 0.8662], ["La", 0.4516, 0.4187, 0.354], ["O", 0.1353, 0.5713, 0.6017], ["O", 0.8656, 0.5592, 0.8786], ["N", 0.5254, 0.2916, 0.2314], ["O", 0.4711, 0.2959, 0.6573], ["O", 0.1511, 0.4112, 0.2816], ["O", 0.4543, 0.3111, 0.5566], ["O", 0.3005, 0.6814, 0.8183], ["O", 0.684, 0.6065, 0.3176], ["Be", 0.3097, 0.5068, 0.2625], ["La", 0.2082, 0.1356, 0.7055], ["La", 0.2515, 0.2888, 0.516], ["O", 0.7829, 0.0424, 0.5446], ["La", 0.1461, 0.803, 0.6061], ["La", 0.7273, 0.835, 0.345], ["La", 0.343, 0.7663, 0.3554], ["O", 0.8525, 0.8495, 0.4189], ["N", 0.3631, 0.5625, 0.5505], ["La", 0.0477, 0.3858, 0.3742], ["N", 0.5429, 0.9473, 0.2208], ["La", 0.7904, 0.3378, 0.8275], ["N", 0.0204, 0.9059, 0.8725], ["La", 0.0524, 0.1511, 0.2765], ["Be", 0.428, 0.5908, 0.7066], ["O", 0.662, 0.627, 0.5211], ["La", 0.6404, 0.1653, 0.3942], ["La", 0.1034, 0.0023, 0.3893], ["O", 0.8148, 0.0775, 0.2552], ["O", 0.84, 0.3251, 0.3354], ["O", 0.0274, 0.5822, 0.7648], ["La", 0.5815, 0.4481, 0.7394], ["La", 0.3358, 0.0514, 0.2808], ["La", 0.0151, 0.1342, 0.8566], ["O", 0.2122, 0.193, 0.6099], ["O", 0.5392, 0.1446, 0.48], ["N", 0.2306, 0.1587, 0.2234], ["Be", 0.203, 0.4985, 0.5653], ["N", 0.3119, 0.6357, 0.6859], ["N", 0.7775, 0.4021, 0.5692], ["La", 0.3983, 0.5103, 0.8532], ["La", 0.6162, 0.4013, 0.4783], ["O", 0.7762, 0.9624, 0.8233], ["O", 0.3039, 0.6981, 0.4422], ["La", 0.4661, 0.7398, 0.6113], ["La", 0.3565, 0.1304, 0.8435], ["H", 0.5145, 0.2386, 0.1969], ["H", 0.8141, 0.8566, 0.2402], ["H", 0.2113, 0.1137, 0.1874], ["H", 0.531, 0.9579, 0.1819], ["H", 0.0838, 0.434, 0.9024], ["H", 0.0826, 0.939, 0.9051], ["H", 0.3563, 0.9348, 0.9276], ["H", 0.8301, 0.5313, 0.9139]]}, "structure_after_r2scan": {"lattice_angstrom": [[10.97, 0.0, 0.0], [-5.485, 9.5, 0.0], [0.0, 0.0, 25.483]], "sites_fractional": [["W", 0.206, 0.6034, 0.0543], ["S", 0.8712, 0.2694, 0.9918], ["S", 0.8712, 0.2703, 0.1155], ["W", 0.3705, 0.9344, 0.0546], ["S", 0.0402, 0.6039, 0.9925], ["S", 0.038, 0.6024, 0.1158], ["W", 0.2042, 0.1039, 0.0536], ["S", 0.8704, 0.7687, 0.9919], ["S", 0.8705, 0.7703, 0.1156], ["W", 0.3708, 0.4348, 0.0538], ["S", 0.0375, 0.1034, 0.9915], ["S", 0.0362, 0.1019, 0.1153], ["W", 0.5381, 0.7704, 0.0541], ["S", 0.2048, 0.4361, 0.9927], ["S", 0.2042, 0.4349, 0.116], ["W", 0.5372, 0.2694, 0.0533], ["S", 0.2027, 0.9354, 0.9935], ["S", 0.2034, 0.9362, 0.1157], ["W", 0.7047, 0.6027, 0.0538], ["S", 0.3715, 0.2692, 0.9914], ["S", 0.3717, 0.2699, 0.1144], ["W", 0.8701, 0.9361, 0.0528], ["S", 0.5374, 0.602, 0.9925], ["S", 0.537, 0.6026, 0.1155], ["W", 0.7053, 0.1022, 0.0539], ["S", 0.3718, 0.7687, 0.9926], ["S", 0.3726, 0.7698, 0.1166], ["W", 0.8715, 0.4364, 0.0535], ["S", 0.5378, 0.1016, 0.9927], ["S", 0.5384, 0.1032, 0.1151], ["W", 0.0365, 0.7686, 0.0542], ["S", 0.7037, 0.4356, 0.9922], ["S", 0.7046, 0.4354, 0.1151], ["W", 0.0373, 0.2688, 0.054], ["S", 0.7032, 0.9359, 0.9913], ["S", 0.7047, 0.9361, 0.1154], ["O", 0.3473, 0.671, 0.2622], ["Be", 0.0588, 0.9205, 0.8055], ["La", 0.64, 0.1337, 0.5567], ["La", 0.9652, 0.511, 0.5104], ["O", 0.8886, 0.3149, 0.4447], ["O", 0.0637, 0.3805, 0.684], ["O", 0.2558, 0.9723, 0.6794], ["La", 0.9426, 0.1104, 0.6029], ["N", 0.6081, 0.3842, 0.3875], ["La", 0.8691, 0.4072, 0.654], ["N", 0.5683, 0.64, 0.6749], ["Be", 0.1678, 0.5245, 0.6584], ["N", 0.9166, 0.7761, 0.7762], ["La", 0.7277, 0.2623, 0.2543], ["O", 0.5978, 0.1654, 0.8542], ["O", 0.0493, 0.3357, 0.5529], ["O", 0.2705, 0.8459, 0.2455], ["Be", 0.3938, 0.8129, 0.2354], ["La", 0.3051, 0.9197, 0.4861], ["O", 0.8427, 0.5843, 0.4553], ["O", 0.5464, 0.0999, 0.3047], ["O", 0.3695, 0.4785, 0.7542], ["O", 0.0956, 0.6318, 0.3417], ["Be", 0.9353, 0.6576, 0.7439], ["O", 0.2047, 0.9099, 0.8031], ["La", 0.4707, 0.6646, 0.47], ["O", 0.262, 0.2787, 0.8734], ["O", 0.7128, 0.3153, 0.736], ["La", 0.8879, 0.8049, 0.5043], ["O", 0.6381, 0.9626, 0.4011], ["O", 0.0634, 0.0737, 0.4778], ["N", 0.8582, 0.612, 0.6837], ["La", 0.519, 0.1294, 0.6893], ["O", 0.5963, 0.4976, 0.8266], ["O", 0.1098, 0.0867, 0.7896], ["O", 0.9305, 0.2678, 0.7977], ["O", 0.4144, 0.9259, 0.5721], ["La", 0.7815, 0.746, 0.8526], ["O", 0.2978, 0.9685, 0.3855], ["La", 0.2833, 0.8131, 0.7387], ["O", 0.5645, 0.729, 0.8803], ["La", 0.853, 0.0831, 0.4515], ["O", 0.3904, 0.4292, 0.448], ["O", 0.4031, 0.4582, 0.2513], ["La", 0.668, 0.5759, 0.2305], ["O", 0.4705, 0.6637, 0.3742], ["O", 0.7416, 0.8404, 0.2358], ["O", 0.9164, 0.8566, 0.6018], ["O", 0.3399, 0.9219, 0.8929], ["Be", 0.7075, 0.9636, 0.2229], ["N", 0.732, 0.1448, 0.6457], ["La", 0.6333, 0.5246, 0.6016], ["O", 0.5302, 0.9687, 0.7513], ["Be", 0.3786, 0.318, 0.2269], ["La", 0.5442, 0.9154, 0.8441], ["O", 0.8461, 0.5289, 0.2476], ["La", 0.1221, 0.7196, 0.8602], ["O", 0.9668, 0.939, 0.3067], ["Be", 0.3625, 0.2596, 0.6069], ["O", 0.9523, 0.0562, 0.6906], ["O", 0.4158, 0.2124, 0.7581], ["La", 0.142, 0.4645, 0.7687], ["O", 0.9939, 0.1716, 0.3705], ["La", 0.8289, 0.5641, 0.3631], ["La", 0.091, 0.6106, 0.2538], ["O", 0.2564, 0.199, 0.331], ["La", 0.8202, 0.8029, 0.693], ["N", 0.0825, 0.7785, 0.5255], ["La", 0.7959, 0.0999, 0.7375], ["O", 0.0994, 0.4594, 0.8705], ["La", 0.4413, 0.4331, 0.3544], ["O", 0.1139, 0.5674, 0.6074], ["O", 0.8708, 0.5713, 0.8822], ["N", 0.5248, 0.3079, 0.2266], ["O", 0.4602, 0.3032, 0.6556], ["O", 0.1422, 0.4216, 0.2795], ["O", 0.4389, 0.3194, 0.5548], ["O", 0.3165, 0.7037, 0.8158], ["O", 0.6751, 0.6167, 0.3161], ["Be", 0.3018, 0.515, 0.262], ["La", 0.2074, 0.154, 0.7059], ["La", 0.2345, 0.3001, 0.517], ["O", 0.763, 0.0144, 0.5362], ["La", 0.0998, 0.8012, 0.6132], ["La", 0.7135, 0.8421, 0.3428], ["La", 0.3492, 0.7916, 0.3586], ["O", 0.8438, 0.8557, 0.4137], ["N", 0.3267, 0.5559, 0.5492], ["La", 0.0421, 0.3983, 0.373], ["N", 0.5461, 0.9202, 0.2115], ["La", 0.7786, 0.3578, 0.8249], ["N", 0.0206, 0.9151, 0.8759], ["La", 0.047, 0.1651, 0.2713], ["Be", 0.4197, 0.5913, 0.7069], ["O", 0.6458, 0.6382, 0.5226], ["La", 0.6195, 0.1736, 0.3898], ["La", 0.0954, 0.0169, 0.3859], ["O", 0.8245, 0.1155, 0.2353], ["O", 0.8346, 0.3443, 0.3339], ["O", 0.0327, 0.6017, 0.769], ["La", 0.578, 0.4554, 0.7374], ["La", 0.331, 0.0668, 0.2816], ["La", 0.0152, 0.1442, 0.8571], ["O", 0.2005, 0.1903, 0.6092], ["O", 0.5327, 0.1525, 0.4784], ["N", 0.2297, 0.1745, 0.2171], ["Be", 0.1686, 0.4855, 0.5706], ["N", 0.3068, 0.6402, 0.6871], ["N", 0.7695, 0.4143, 0.5662], ["La", 0.3988, 0.5175, 0.8521], ["La", 0.6017, 0.4066, 0.4791], ["O", 0.7781, 0.9685, 0.8206], ["O", 0.3079, 0.736, 0.4457], ["La", 0.4443, 0.7375, 0.6094], ["La", 0.356, 0.1377, 0.8413], ["H", 0.5125, 0.2455, 0.1947], ["H", 0.8376, 0.8771, 0.25], ["H", 0.2219, 0.1079, 0.1878], ["H", 0.5377, 0.0056, 0.2009], ["H", 0.1102, 0.4577, 0.908], ["H", 0.0996, 0.9594, 0.9031], ["H", 0.3785, 0.9557, 0.9272], ["H", 0.832, 0.5379, 0.9166]]}, "definitions": "The barrier for holes is the channel's valence edge less the insulator's, and that for electrons is the insulator's conduction edge less the channel's. By our own rule, the glass's valence edge passes over one filled level for every 20 anions, which in oxides usually puts it 0.2 to 0.7 eV under the highest, and with nitrogen can put it further. Its conduction edge passes over up to as many empty levels that are spread over fewer than ten atoms.", "notes_on_the_results": {"why_null": "Most of this design's stacks have no gap, so charge can cross their interfaces and pin the line-up. The mean barriers are left null, as are those of each stack with no gap."}, "run_times": ["r²SCAN and HSE06 on the channel in our DFT code, 2 runs (3 to 12 atoms): 22 to 28 s each on 16 vCPUs (AMD EPYC, Intel Xeon).", "melt, quench and vibrations of the glass with PET-MAD, 6 runs (100 atoms): 1,671 to 2,107 s each on 4 vCPUs (AMD EPYC).", "r²SCAN relaxation of the glass in our DFT code, 6 runs (100 atoms): 109 to 633 s each on 16 vCPUs (AMD EPYC).", "levels of the glass in our DFT code, once with HSE06 and twice with dielectric-dependent PBE0, 6 runs (100 atoms): 277 to 577 s each on 16 vCPUs (AMD EPYC).", "melt and quench of the film with PET-MAD, 16 runs (123 atoms): 926 to 7,064 s each on 4 vCPUs (AMD EPYC, Intel Xeon).", "relaxation of the sheet on the film with PET-MAD and D3, 16 runs (159 atoms): 321 to 2,666 s each on 4 vCPUs (AMD EPYC, Intel Xeon).", "r²SCAN+rVV10 relaxation of the stack in our DFT code, 16 runs (159 atoms): 98 to 328 s each on 16 vCPUs (AMD EPYC, Intel Xeon)."]}